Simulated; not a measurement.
{"formula": "LaBi3Ti3O12", "space_group": "Pc", "property": "refractive index and optical absorption", "method": {"name": "r²SCAN by independent particles, moved to HSE06's gap, without excitons, local fields, phonons or spin–orbit coupling", "program": "dft", "known_error": "In our tests on 54 crystals with direct gaps over 1.2 eV, it missed the refractive index measured below the gap by 3% on average, while Abbe numbers were about a quarter too high, and absorption near the edge was often only half the measured."}, "notes": ["If p, d or f levels of Bi form a band edge, spin–orbit coupling mixes them, which can brighten a weak or forbidden transition, though not one that parity forbids, and can shrink the spread between polarisations. r²SCAN misplaces the f levels of La, so the transitions from or to them are unreliable.", "The onsets share the error of HSE06's gap. In our tests on 25 oxides of early transition metals to which it gave 2 to 4 eV, HSE06 missed the measured gap, mostly an edge of absorption, by 0.4 eV on average, and was usually too wide.", "Coordinates of k are in the reciprocal axes of the conventional cell."], "caution": "Some of these results are doubtful; see the notes after them.", "structure": {"cell": {"a": 16.846, "b": 5.402, "c": 5.427, "beta": 98.96}, "sites": [["La", "2a", 0.0004, 0.2475, -0.0105], ["Bi", "2a", 0.2645, 0.2603, 0.1835], ["Bi", "2a", 0.5552, 0.2296, 0.3373], ["Bi", "2a", 0.7089, 0.2717, 0.917], ["Ti", "2a", 0.129, 0.2508, 0.5686], ["Ti", "2a", 0.388, 0.2464, 0.6951], ["Ti", "2a", 0.8743, 0.2514, 0.4296], ["O", "2a", 0.0153, 0.2063, 0.4981], ["O", "2a", 0.1158, 0.4556, 0.2483], ["O", "2a", 0.141, 0.0432, 0.8481], ["O", "2a", 0.2478, 0.319, 0.5858], ["O", "2a", 0.3533, 0.0283, 0.9398], ["O", "2a", 0.3766, 0.4522, 0.375], ["O", "2a", 0.4922, 0.1967, 0.7401], ["O", "2a", 0.6311, 0.4911, 0.6027], ["O", "2a", 0.6314, 0.0095, 0.1016], ["O", "2a", 0.7688, 0.3006, 0.3683], ["O", "2a", 0.8901, 0.0072, 0.178], ["O", "2a", 0.9074, 0.4961, 0.6953]], "relaxed_in": "r²SCAN", "starting_structure": "a calculated one from the Materials Project"}, "values": {"refractive_index_at_long_wavelengths": 2.33, "electronic_permittivity": 5.42, "refractive_index_at_589_nm": 2.4, "refractive_index_at_589_nm_by_polarisation": {"nearly perpendicular to the bc plane": 2.39, "at 7° from c": 2.4, "along b": 2.43}, "birefringence_at_long_wavelengths": 0.035, "birefringence_at_589_nm": 0.044, "abbe_number": 24, "onset_of_direct_absorption_at_1_per_μm_eV": 4.22, "onset_above_band_gap_eV": 0.34, "onset_of_direct_absorption_at_10_per_μm_eV": 4.57, "direct_absorption_at_589_nm_per_μm": 0, "efficiency_of_an_ideal_solar_cell_0.5_μm_thick_by_direct_absorption_percent": 0.0}, "ground_state": {"method": "r²SCAN", "program": "dft", "energy_above_hull_meV_per_atom": 0, "magnetic_order": "none"}, "notes_on_the_results": {"notes": ["Every transition is moved up by 1.12 eV, which makes the least direct gap 3.99 eV, as in HSE06. The band gap in HSE06 is 3.88 eV, and without phonons nothing is absorbed between the two.", "The transition across r²SCAN's least direct gap, at the zone-boundary point k = (0.5, 0, 0), is weak: its Kane energy 2|p|²/m is 0.01 eV, as a mean over polarisations. The first transition at that point whose mean Kane energy is 1 eV or more lies 0.90 eV higher.", "Some polarisation reaches 1 per μm at 4.07 eV, and at 4.52 eV all of them do, a spread of 0.45 eV. The first polarisation lies along c and the last perpendicular to the bc plane, 88° apart. In between, the strongest absorption falls back to 1.1 per μm, at 4.16 eV.", "Up to 11 eV, the mean ε₂, smoothed by 0.1 eV, has a peak of 8.3 at 6.0 eV.", "Spin–orbit coupling, which is left out, narrows the least direct gap by 0.16 eV, and may move the onsets by as much.", "The remaining notes are on the crystal's structure and ground state.", "Without spin–orbit coupling, a wide gap in r²SCAN of an oxide of Bi is typically within about 10% of the measured edge of absorption."]}, "run_times": {"this_property": ["HSE06 single point with band energies (38 atoms, 30 k-points, bands at 8 k-points): 66 s on 32 vCPUs (AMD EPYC).", "r²SCAN single point with independent-particle optics (38 atoms, 40 k-points, 20-point k-mesh for the optics, 326 bands, k·p interpolation between the k-points): 89 s on 16 vCPUs (AMD EPYC).", "r²SCAN single point with independent-particle optics (38 atoms, 40 k-points, 1 k-point for the optics, 112 empty bands): 34 s on 16 vCPUs (AMD EPYC).", "Together these used 68 vCPU-minutes."]}}